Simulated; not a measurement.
{"formula": "K4Tl3ScO8", "space_group": "R-3m", "property": "Bader charges", "method": {"name": "r²SCAN, with Bader's analysis of the density", "program": "our DFT code", "known_error": "In our tests on over 100 crystals, our DFT code's and VASP's mean charges of an element differed by 0.01 e in the median, and by about 0.3 e at most, in perchlorates, where our DFT code's match a calculation with all the electrons."}, "notes": ["Sites are numbered by element in the order of the structure's list, and are given only where an element's atoms differ by 0.05 e or more.", "A Bader charge is not an oxidation state: in a salt it's usually smaller, and in an alloy it also counts how the atoms share the space.", "Our own script averages the atoms' charges, and gives any maximum of the density on a bond between two like atoms of a non-metal or metalloid to those atoms.", "The values leave out spin–orbit coupling.", "The remaining notes are on the crystal's structure and ground state.", "The gap in r²SCAN is typically 20 to 30% too narrow, by our tests."], "values": {"mean_charges_e": {"K": 0.82, "Tl": 1.5, "Sc": 2.11, "O": -1.24}, "charges_of_unlike_sites_e": {"O1": -1.15, "O2": -1.27}, "mean_basin_volumes_Å3": {"K": 17.7, "Tl": 16.3, "Sc": 8.8, "O": 14.4}}, "structure": {"cell": {"a": 6.78, "c": 18.365}, "sites": [["K", "3a", 0, 0, 0], ["K", "9e", 0.5, 0, 0], ["Tl", "9d", 0.5, 0, 0.5], ["Sc", "3b", 0, 0, 0.5], ["O", "6c", 0, 0, 0.2314], ["O", "18h", 0.1574, 0.8426, 0.5636]], "relaxed_in": "r²SCAN", "starting_structure": "a calculated one from the Alexandria database"}, "ground_state": {"method": "r²SCAN", "program": "our DFT code", "energy_above_hull_meV_per_atom": 29, "magnetic_order": "none"}, "run_times": {"this_property": ["Our DFT code, r²SCAN single point with Bader charges (16 atoms, 196 k-points): 26 s on 4 vCPUs (Intel Xeon)."]}}